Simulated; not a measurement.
{"formula": "Mn3Cr3O8", "space_group": "C2/m", "property": "refractive index and optical absorption", "method": {"name": "r²SCAN+U by independent particles, moved to HSE06's gap, without excitons, local fields, phonons or spin–orbit coupling", "program": "dft", "known_error": "We have no test on magnets, and in our tests on 54 other crystals with direct gaps over 1.2 eV, it missed the refractive index measured below the gap by 3% on average."}, "notes": ["The onsets share the error of HSE06's gap. In our tests on 44 magnetic insulators of 3d metals, HSE06 missed the measured gap, mostly an edge of absorption, by 0.7 eV on average, and was usually too wide.", "Coordinates of k are in the reciprocal axes of the conventional cell.", "The remaining notes are on the crystal's structure and ground state.", "In our tests on oxides, the gap in r²SCAN with a U missed measured ones by 0.5 eV on average, and was about as often too wide as too narrow.", "r²SCAN+U can choose the wrong magnetic order, or give one to a crystal that really has none.", "With a U, an order of the d orbitals can distort a crystal far more than it really does."], "caution": "Some of these results are doubtful; see the notes after them.", "structure": {"cell": {"a": 10.342, "b": 5.977, "c": 5.905, "beta": 123.6}, "sites": [["Mn", "2a", 0, 0, 0], ["Mn", "4i", 0.3796, 0, 0.1235], ["Cr", "2c", 0, 0, 0.5], ["Cr", "4f", 0.25, 0.25, 0.5], ["O", "4i", 0.2326, 0, 0.7088], ["O", "4i", 0.2538, 0, 0.2843], ["O", "8j", 0.0177, 0.2195, 0.2602]], "relaxed_in": "r²SCAN+U (U = 1.7 eV on Mn and 1 eV on Cr)", "starting_structure": "a calculated one from the Materials Project"}, "values": {"refractive_index_at_long_wavelengths": 2.1, "electronic_permittivity": 4.42, "refractive_index_at_589_nm": 2.17, "refractive_index_at_589_nm_by_polarisation": {"at 22° from a": 2.13, "along b": 2.18, "at 12° from c": 2.21}, "birefringence_at_long_wavelengths": 0.075, "birefringence_at_589_nm": 0.082, "abbe_number": null, "onset_of_direct_absorption_at_1_per_μm_eV": 2.74, "onset_above_band_gap_eV": 0.25, "onset_of_direct_absorption_at_10_per_μm_eV": 4.99, "direct_absorption_at_589_nm_per_μm": 0, "efficiency_of_an_ideal_solar_cell_0.5_μm_thick_by_direct_absorption_percent": 6.6}, "ground_state": {"method": "r²SCAN+U", "program": "dft", "energy_above_hull_meV_per_atom": 10, "magnetic_order": "ferrimagnetic"}, "notes_on_the_results": {"notes": ["Every transition is moved up by 1.51 eV, which makes the least direct gap 2.72 eV, as in HSE06. The band gap in HSE06 is 2.49 eV, and without phonons nothing is absorbed between the two.", "The transition across r²SCAN+U's least direct gap, at a point near k = (0.98, 0.32, −0.49), is weak: its Kane energy 2|p|²/m is 0.10 eV, as a mean over polarisations. No transition at that point up to 3.0 eV higher has a mean Kane energy of 1 eV.", "Some polarisation reaches 1 per μm at 2.72 eV, and at 2.99 eV all of them do, a spread of 0.27 eV. The first polarisation lies nearly perpendicular to the bc plane and the last at 13° from c, 84° apart.", "Up to 10 eV, the mean ε₂, smoothed by 0.1 eV, has peaks of 0.85 at 4.0 eV, 5.7 at 7.5 eV and 5.3 at 8.9 eV.", "The mean index rises by 0.0691 from 656 to 486 nm, for an Abbe number of 17.0, which doesn't count, since the crystal absorbs at or near those wavelengths.", "Sunlight (AM1.5G) offers 6.3 mA/cm² above the band gap of 2.49 eV, of which a film 500 nm thick on a mirror, with no reflection at its front, absorbs 3.3 by direct transitions. With only the radiative loss of a perfect absorber with that gap, a film's efficiency would be 6.6%. That is as uncertain as the absorption near the edge.", "The shift exceeds the gap that it corrects, so the strength of the absorption near the edge is uncertain. Where that absorption is strong, the index is uncertain too, even at long wavelengths. In a magnet one shift for all transitions is crude, and those within an ion's own shell, which colour many such crystals, are missing.", "The remaining notes are on the crystal's structure and ground state.", "The crystal's relaxation began in space group R-3m with 14 atoms in the primitive cell, and didn't keep that symmetry.", "Against the structure on which the magnetic orders were first compared, the lowest one's relaxation strains the crystal by up to 2.2% and shifts atoms by up to 0.12 Å."]}, "run_times": {"this_property": ["HSE06 single point with band energies (14 atoms, 48 k-points, bands at 4 k-points, spin-polarised): 31 s on 16 vCPUs (AMD EPYC).", "r²SCAN+U single point with independent-particle optics (14 atoms, 294 k-points, 136 bands, k·p interpolation between the k-points, spin-polarised): 3.5 min on 4 vCPUs (Intel Xeon 6975P-C).", "r²SCAN+U single point with independent-particle optics (14 atoms, 294 k-points, 1 k-point for the optics, 48 empty bands, spin-polarised): 2.4 min on 4 vCPUs (Intel Xeon 6975P-C).", "Together these used 32 vCPU-minutes."]}}